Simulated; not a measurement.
{"formula": "AgInTe2", "space_group": "I-42d", "property": "electronic permittivity and Born charges", "method": {"name": "HSE06 perturbation theory, with the ions held, on the structure from r²SCAN+rVV10", "program": "dft", "known_error": "In our tests of HSE06 on 19 crystals without moments, the electronic permittivity was typically 2% from the measured one, and at worst 35% too low."}, "notes": ["The structure's stability wasn't tested in HSE06.", "The values leave out spin–orbit coupling.", "The remaining notes are on the crystal's structure and ground state.", "r²SCAN+rVV10 puts Cu's and Ag's filled d levels too high, so such a compound's gap is typically 0.6 to 1.1 eV too narrow, and can close.", "With spin–orbit coupling a gap in r²SCAN+rVV10 is usually too narrow, so it needn't be nearer the real one than the gap without."], "caution": "Some of these results are doubtful; see the notes after them.", "values": {"electronic_permittivity": null, "refractive_index": null, "principal_refractive_indices": null, "birefringence": null, "reflectance_below_the_gap": null, "electronic_polarisability_Å3_per_formula_unit": null, "electronic_permittivity_tensor": null, "born_charges_e": null}, "structure": {"cell": {"a": 6.481, "c": 12.74}, "sites": [["Ag", "4a", 0, 0, 0], ["In", "4b", 0, 0, 0.5], ["Te", "8d", 0.2459, 0.25, 0.125]], "relaxed_in": "r²SCAN+rVV10", "starting_structure": "a measured one from the Crystallography Open Database"}, "ground_state": {"method": "r²SCAN+rVV10", "program": "dft", "energy_above_hull_meV_per_atom": 0, "magnetic_order": "none"}, "notes_on_the_results": {"notes": ["The numbers that follow are only as calculated, and are too unsure to count as results. The response to a field didn't converge with the k-points of our usual mesh, and no finer one was run.", "Electronic permittivity ε∞, with the ions held: 7.85 in the plane of a and b and 7.93 along c, with a mean of 7.88. Well below the gap and above the vibrations, the mean gives a refractive index of 2.807, and the birefringence is 0.015, with the higher index for a field along c.", "Born charges in e, as means over directions: Ag +1.15, In +2.78, Te −1.96 (principal values −2.62, −1.75 and −1.53).", "Where the gap without exact exchange is narrow or closed, as it is here, HSE06's electronic permittivity can be far off."]}, "run_times": {"this_property": ["HSE06 single point (8 atoms, 32 k-points): 40 s on 16 vCPUs (Intel Xeon).", "HSE06 DFPT permittivity and Born charges with their ground state (8 atoms, 32 k-points): 9.2 min on 16 vCPUs (AMD EPYC).", "Together these used 2.6 vCPU-hours."]}}